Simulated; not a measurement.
{"formula": "Y2ZnSn", "space_group": "P2_1/m", "property": "a calculation that gave no result", "of": {"calculation": "magnetocrystalline anisotropy", "settings": {"functional": "r2SCAN", "self-consistent": false}}, "method": {"name": "magnetocrystalline anisotropy, for the crystal as relaxed in r²SCAN", "program": "dft"}, "caution": "The crystal's structure or ground state is in some doubt; see the notes after the results.", "structure": {"cell": {"a": 6.01, "b": 4.24, "c": 8.574, "beta": 109.29}, "sites": [["Y", "2e", 0.2003, 0.25, 0.4233], ["Y", "2e", 0.7253, 0.25, 0.9356], ["Zn", "2e", 0.1333, 0.25, 0.7892], ["Sn", "2e", 0.6316, 0.25, 0.2876]], "relaxed_in": "r²SCAN", "starting_structure": "a calculated one from the Alexandria database"}, "ground_state": {"method": "r²SCAN", "program": "dft", "energy_above_hull_meV_per_atom": 66, "magnetic_order": "ferromagnetic", "kind_of_order_is_decided_in_this_method": false}, "notes_on_the_results": {"notes": ["The anisotropy is not settled, since the spins' response to spin–orbit coupling could not be solved.", "The remaining notes are on the crystal's structure and ground state.", "The magnetic order is undecided, since a rougher run with opposed spins, which are slight within the atomic spheres, ended near or below parallel spins and wasn't followed up. DFT often gives a metal weak moments that the real one lacks, so this one's may not be real."]}, "run_times": {"this_calculation": ["r²SCAN single point with force-theorem magnetic anisotropy, stopped by an error (8 atoms, 200 k-points, spin-polarised): 40 s on 16 vCPUs (AMD EPYC)."]}}